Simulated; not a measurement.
{"formula": "Zr6MoAu", "space_group": "I4/mmm", "property": "optical response and colour of a metal", "method": {"name": "r²SCAN", "program": "dft", "known_error": "In our tests on 21 metals, its reflectance near 633 nm missed the measured one by 4 percentage points in the median, but by 19 to 28 in copper, TiN and AuAl₂, and in an earlier test by 38 in VN."}, "notes": ["The spectrum is that of independent particles, without local fields or spin–orbit coupling. The free electrons' damping isn't calculated, but taken as 0.1 eV. The transitions between bands are smeared by 0.1 eV, and their lifetimes, which would smooth peaks and dips, are left out.", "A reflectance is a flat surface's at normal incidence, and the colour is that of its mirror reflection in daylight. They and ε are means over polarisations. The film is free-standing and has that mean ε, and the sunlight is AM1.5G. The sphere is far smaller than the wavelength, and a value for a range is a mean over photon energy.", "The lowest plasmon is taken as the first energy at which ε₁ rises through zero with an ε₂ under 2, or under 5 if that zero is sharp. The strongest peak of energy loss can lie far higher. Over 8 eV ε₁ often grazes zero, so the plasmon can be many eV wide, and another zero could have counted. Its energy hasn't been tested against measurement."], "structure": {"cell": {"a": 4.703, "c": 15.282}, "sites": [["Zr", "4e", 0, 0, 0.2435], ["Zr", "8g", 0, 0.5, 0.1121], ["Mo", "2a", 0, 0, 0], ["Au", "2b", 0, 0, 0.5]], "relaxed_in": "r²SCAN", "starting_structure": "a calculated one from the Alexandria database"}, "values": {"unscreened_plasma_energy_of_free_electrons_eV": 3.58, "least_unscreened_plasma_energy_over_polarisations_eV": 3.14, "polarisation_of_plasmon_and_onset": "across c", "lowest_plasmon_eV": 15.57, "interband_onset_eV": null, "reflectance_percent": {"450 nm": 58, "550 nm": 61, "633 nm": 61, "650 nm": 62}, "permittivity_at_633_nm": {"ε1": -4.2, "ε2": 27}, "interband_ε2": {"0.5 eV": 97, "0.75 eV": 64, "1 eV": 40, "1.25 eV": 36, "1.5 eV": 31, "2 eV": 26, "3 eV": 16, "5 eV": 8.4}, "plasmonic_quality_−ε1/ε2_at_633_nm": 0.15, "colour_CIELAB": {"L*": 82, "a*": 0, "b*": 2, "C*": 2}, "sunlight_absorbed_by_an_opaque_piece_percent": 37, "daylight_through_a_10_nm_film_percent": 17, "width_of_hyperbolic_range_eV": 0.0, "absorption_of_a_small_sphere_in_water_um2_per_um3": {"400 to 700 nm": 13, "700 to 1350 nm": 4.2}, "mean_interband_ε2_from_800_to_2500_nm": 50}, "ground_state": {"method": "r²SCAN", "program": "dft", "energy_above_hull_meV_per_atom": 89, "magnetic_order": "none"}, "notes_on_the_results": {"notes": ["The free electrons' plasma energy is 3.58 eV (3.8 across c and 3.1 along c). The plasmon is given for light polarised across c, where the crystal conducts best. That polarisation's ε₁ first rises through zero at 1.60 eV, but with an ε₂ of 31 that is too damped to count as a plasmon. The lowest zero that is sharp, or has little loss, is the plasmon at 15.57 eV.", "For light polarised across c, the ε₂ of the transitions between bands is already over 1 at 0.3 eV, the lowest energy that is looked at, so no onset is given. A clear window, in which it stays under 1 just above the plasmon, is looked for only where the plasmon lies under 5 eV.", "At 633 nm, depending on the polarisation, it reflects 62% across c and 60% along c, a contrast of 2 points.", "The absorption of a small sphere of it in water has no strong, clear peak between 0.5 and 5 eV, but rises to 64 μm² per μm³ by 5 eV. The sphere's plasmon needs ε₁ near −3.5 and a small ε₂.", "From 1.60 eV to 1.78 eV, ε₁ is negative for one polarisation and positive for another. But to count as hyperbolic it has to be larger in size than ε₂ in both, and no such range is 0.05 eV wide. Within that stretch it comes nearest at 1.72 eV, where ε is 0.92 + 31i across c and −4.4 + 27i along c."]}, "run_times": {"this_property": ["r²SCAN single point with independent-particle optics (8 atoms, 400 k-points, 200-point k-mesh for the optics, 138 bands, k·p interpolation between the k-points): 65 s on 4 vCPUs (AMD EPYC)."]}}